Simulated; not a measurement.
{"formula": "InCl2", "space_group": "Pnna", "property": "relaxed structure and formation energy", "method": {"name": "r²SCAN+rVV10", "program": "dft"}, "notes": ["A learned potential took the relaxation's first steps, and DFT finished it. No distortion of lower symmetry was looked for, except any that an order of spins or orbitals brings, so the crystal may be unstable against one.", "The hull is built from a list of measured and predicted phases of these elements, in the same method. Most of those were relaxed by a learned potential and then loosely by DFT, which in a few left the potential's cell as it was.", "A label such as In1 counts that element's sites, in the structure's order.", "The formation energy is relative to fcc In and Cl₂ molecules.", "The relaxed crystal is itself among the listed phases, one from the Materials Project.", "The gap of a halide in r²SCAN+rVV10 is typically 25 to 35% too narrow, by our tests."], "values": {"formation_energy_eV_per_atom": -1.263, "energy_above_hull_meV_per_atom": 54, "cohesive_energy_eV_per_atom": 3.02, "band_gap_eV": 2.78, "gap_is_direct": true, "least_direct_gap_eV": 2.78, "density_g_per_cm3": 3.41, "volume_Å3_per_atom": 30.13, "magnetic_order": "none", "dimensions_of_bonding": 3, "is_polar": false, "nearest_neighbours_Å": {"In–Cl": 2.38}, "neighbours": {"In1": "4 Cl at 2.38 Å [InCl₄ tetrahedron, angles 103 to 114°]", "In2": "8 Cl at 3.15 to 3.34 Å [InCl₈ triangular dodecahedron]", "Cl1": "3 In (1 at 2.38, 1 at 3.15 and 1 at 3.34 Å)", "Cl2": "3 In (1 at 2.38, 1 at 3.22 and 1 at 3.32 Å)"}, "lowest_mixture_of_other_formulas": [{"formula": "InCl3", "space_group": "C2/m", "share_of_atoms": 0.556, "formation_energy_eV_per_atom": -1.461, "structure_is_by_analogy": true}, {"formula": "In7Cl9", "space_group": "Pa-3", "share_of_atoms": 0.444, "formation_energy_eV_per_atom": -1.137, "structure_is_from": "the Materials Project"}], "energy_above_that_mixture_meV_per_atom": 54}, "measured": ["Measured on InCl2 (phase not stated): density 3.655 g/cm³ (298 K).", "Measured on InCl2 (orthorhombic): density 3.64 g/cm³.", "Measured on InCl2 (phase not stated): density 3.66 g/cm³ (298 K).", "Measured on InCl2 (phase not stated): formation enthalpy -363.4 kJ/mol (298 K).", "Measured on InCl2 (phase not stated): formation enthalpy -362.75 kJ/mol (298 K).", "Measured on InCl2 (phase not stated): formation enthalpy -363.4 kJ/mol, or -1.255 eV/atom (298 K)."], "structure": {"cell": {"a": 7.658, "b": 9.663, "c": 9.77}, "sites": [["In", "4c", 0.25, 0, 0.1863], ["In", "4d", 0.6879, 0.25, 0.25], ["Cl", "8e", 0.002, 0.0525, 0.323], ["Cl", "8e", 0.1525, 0.688, 0.4517]], "relaxed_in": "r²SCAN+rVV10", "before_relaxation": {"source": "a calculated one from the Materials Project", "space_group": "Pnna", "cell": {"a": 7.71, "b": 9.921, "c": 9.943}, "sites": [["In", "4c", 0.25, 0, 0.1862], ["In", "4d", 0.6883, 0.25, 0.25], ["Cl", "8e", 0.0006, 0.0474, 0.3194], ["Cl", "8e", 0.16, 0.6865, 0.4478]]}}, "notes_on_the_results": {"notes": ["Through its 4 Cl, In1 shares edges with 2 In, and corners with 4 In (In–Cl–In 122 to 128°). Through its 8 Cl, In2 shares edges with 4 In, and corners with 8 In.", "Another structure of this formula, one built by analogy with a form of TlCl₂, in space group I4_1/a, lies 9 meV per atom below the crystal. That structure has a formation energy of −1.272 eV per atom and 29.8 Å³ per atom, and is listed with 12 atoms in its primitive cell. On its own mesh of k-points, that structure's gap is 2.8 eV in r²SCAN+rVV10.", "No moments survive from a start with parallel spins.", "The band gap is direct, at Γ."], "on_the_method": {"known_error": "On compounds with a large volume per atom in our tests, it missed measured formation enthalpies by 0.06 eV per atom and volumes by 1.7% on average. Its competing phases and elements may have used any of our builds. Put on one zero, their energies agreed within 0.13 meV per atom in nine of ten, but about one magnetic run in fifty ended in another state."}}, "run_times": {"relaxation_and_ground_state": ["The learned potential PET-MAD, first guess at the structure, which DFT may not use (24 atoms): 19 s on 4 vCPUs (Intel Xeon).", "r²SCAN+rVV10 single point (24 atoms, 3×3×3 k-mesh, spin-polarised): 3 s on one H100 GPU.", "r²SCAN+rVV10 relaxation, 2 runs (24 atoms): 12 s (54 k-points, 2 steps) and 24 s (3×3×3 k-mesh, 9 steps) on 16 vCPUs (AMD EPYC).", "r²SCAN+rVV10 single point with band energies (24 atoms, 3×3×3 k-mesh, bands at 47 k-points): 3 s on one H100 GPU.", "r²SCAN+rVV10 single point with band energies (24 atoms, 3×3×3 k-mesh, bands at 4 k-points): 11 s on 4 vCPUs (AMD EPYC 9R45).", "Together these used 12 vCPU-minutes and 6 s of an H100."]}}